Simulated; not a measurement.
{"formula": "Rb2(H6TeO6)(SO4)", "space_group": "P2_1/c", "property": "spin–orbit splittings at the band edges", "method": {"name": "r²SCAN with spin–orbit coupling", "program": "dft", "known_error": "In our tests on 11 semiconductors with no atom heavier than tellurium, r²SCAN's split-off energies were typically 5% under the measured ones (in Carrier and Wei, arXiv:cond-mat/0403409), while its gaps are usually too narrow, and its spin splittings have had only one test against measurement (Sakano et al., arXiv:1205.3005)."}, "notes": ["The bands, and so the gap, were made self-consistent with spin–orbit coupling, with no atom moved.", "The crystal has an inversion, which with time reversal keeps every level twofold, so no band's spins are split.", "Coordinates of k are in the reciprocal axes of the conventional cell.", "The remaining notes are on the crystal's structure and ground state.", "The gap in r²SCAN is typically 20 to 30% too narrow, by our tests."], "caution": "The crystal's structure or ground state is in some doubt; see the notes after the results.", "structure": {"cell": {"a": 13.617, "b": 6.647, "c": 11.465, "beta": 107.22}, "sites": [["Rb", "4e", 0.1402, 0.0032, 0.4033], ["Rb", "4e", 0.3588, 0.0198, 0.1587], ["H", "4e", 0.0799, 0.0053, 0.8302], ["H", "4e", 0.1067, 0.7448, 0.1371], ["H", "4e", 0.1369, 0.206, 0.1349], ["H", "4e", 0.3602, 0.2412, 0.4143], ["H", "4e", 0.3951, 0.5633, 0.1369], ["H", "4e", 0.4229, 0.6778, 0.4051], ["Te", "2a", 0, 0, 0], ["Te", "2d", 0.5, 0, 0.5], ["S", "4e", 0.252, 0.5108, 0.2671], ["O", "4e", 0.0334, 0.5872, 0.3559], ["O", "4e", 0.0415, 0.7382, 0.0693], ["O", "4e", 0.1358, 0.1112, 0.0682], ["O", "4e", 0.1634, 0.1242, 0.763], ["O", "4e", 0.2176, 0.7225, 0.2489], ["O", "4e", 0.2962, 0.0529, 0.6697], ["O", "4e", 0.33, 0.0078, 0.8893], ["O", "4e", 0.3624, 0.0926, 0.4182], ["O", "4e", 0.4502, 0.6416, 0.1173], ["O", "4e", 0.4779, 0.7327, 0.8956]], "relaxed_in": "r²SCAN", "starting_structure": "a calculated one from the Materials Project"}, "values": {"r²SCAN_gap_without_the_coupling_eV": 4.27, "r²SCAN_gap_with_the_coupling_eV": 4.28, "valence_top_at": "zone-boundary point k = (0.5, 0.5, 0)", "conduction_bottom_at": "Γ", "valence_spin_splitting_meV": 0, "valence_spin_splitting_coefficient_α_eV_Å": 0, "conduction_spin_splitting_meV": 0, "conduction_spin_splitting_coefficient_α_eV_Å": 0}, "ground_state": {"method": "r²SCAN", "program": "dft", "energy_above_hull_meV_per_atom": 0, "magnetic_order": "none"}, "notes_on_the_results": {"notes": ["Without the coupling, neither edge is a threefold level that lies clear of the other bands, so no split-off energy is given.", "The remaining notes are on the crystal's structure and ground state.", "Learned potentials relaxed some other structures of this formula and put them higher, and DFT didn't calculate them, so one may still be lower."]}, "run_times": {"this_property": ["r²SCAN+SOC single point with band energies (80 atoms, 12 k-points, with a search for the band edges over many further k-points): 60 s on 16 vCPUs (AMD EPYC)."]}}